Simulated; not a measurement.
{"formula": "KAl(BH4)4", "space_group": "Fddd", "property": "orbital make-up of the electronic states", "method": {"name": "r²SCAN, with Löwdin's projections of the states", "program": "our DFT code", "known_error": "In our tests on 61 crystals, our DFT code and VASP agreed within 0.05 eV on a centre and 1 point on a share nine times in ten, but another choice of orbitals often changes a share by 10 to 60% of itself, and typically moves a centre by 0.1 eV, or by 0.3 for an early metal's d and 0.7 for a metal's p."}, "notes": ["Our DFT code projects the states on free atoms' orbitals, made orthogonal by Löwdin's method, and our own script averages over energy, so counts and shares are approximate.", "A shell's centre is the mean energy of the middle 80% of its filled states, over all its element's atoms, and its marks are the means around their 10% and 90% points. Its count includes its share of the bonds, so a formally empty shell has one too.", "Energies are from the valence-band top, and states are counted down to −12 eV, or −17 for K 3p, Al 3p and B 2p. A shell may have gaps between its marks, so its centre is a mean and needn't be a level. Weight in a distant band can pull a mark far out, and the centre too.", "The shares of the highest filled and the lowest empty state are means over any states that are degenerate with them. Those within 0.3 eV can differ, since a flatter band nearby can outweigh that state.", "The rest of the states lies in shells that aren't named, such as most elements' outer s, or in no orbital, as between the atoms. Most metals' empty p shells aren't projected on, so their neighbours' counts and shares take in part of that weight.", "The remaining notes are on the crystal's structure and ground state.", "The gap in r²SCAN is typically 20 to 30% too narrow, by our tests."], "values": {"filled_shells": {"K 3p": {"electrons_per_atom": 6.0, "centre_eV": -10.9, "lower_mark_eV": -10.9, "upper_mark_eV": -10.9}, "Al 3p": {"electrons_per_atom": 1.3, "centre_eV": -4.81, "lower_mark_eV": -6.9, "upper_mark_eV": -1.5}, "B 2p": {"electrons_per_atom": 2.8, "centre_eV": -1.1, "lower_mark_eV": -2.8, "upper_mark_eV": -0.2}, "H 1s": {"electrons_per_atom": 1.0, "centre_eV": -2.3, "lower_mark_eV": -7.2, "upper_mark_eV": -0.3}}, "shares_within_0.3_eV_of_the_valence_band_top_percent": {"B 2p": 50, "H 1s": 49, "the rest": 1}, "shares_within_0.3_eV_of_the_conduction_band_bottom_percent": {"B 2p": 37, "H 1s": 18, "Al 3p": 16, "the rest": 29}, "shares_of_the_highest_filled_state_percent": {"B 2p": 51, "H 1s": 48, "the rest": 1}, "shares_of_the_lowest_empty_state_percent": {"B 2p": 44, "Al 3p": 17, "H 1s": 13, "the rest": 25}}, "structure": {"origin_choice": 2, "cell": {"a": 9.733, "b": 12.135, "c": 14.653}, "sites": [["K", "8a", 0.125, 0.125, 0.125], ["Al", "8b", 0.125, 0.125, 0.625], ["B", "32h", 0.0233, 0.3074, 0.9774], ["H", "32h", 0.0149, 0.0469, 0.8049], ["H", "32h", 0.013, 0.3437, 0.7914], ["H", "32h", 0.0535, 0.0003, 0.6787], ["H", "32h", 0.1116, 0.279, 0.2909]], "relaxed_in": "r²SCAN", "starting_structure": "a calculated one from the Materials Project"}, "ground_state": {"method": "r²SCAN", "program": "our DFT code", "energy_above_hull_meV_per_atom": 0, "magnetic_order": "none"}, "notes_on_the_results": {"notes": ["The highest energy at which K 3p holds most of the states is −10.87 eV, and the next band begins 2.10 eV above that."]}, "run_times": {"this_property": ["Our DFT code, r²SCAN single point with density of states (44 atoms, 4×4×4 k-mesh, 9×9×9 k-mesh for the density of states): 22 s on 16 vCPUs (AMD EPYC)."]}}